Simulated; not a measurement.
{"formula": "PrMn2O5", "space_group": "Pbam", "property": "refractive index and optical absorption", "method": {"name": "r²SCAN+U by independent particles, moved to HSE06's gap, without excitons, local fields, phonons or spin–orbit coupling", "program": "our DFT code", "known_error": "We have no test on magnets or with 4f electrons held in the core, and in our tests on 54 other crystals with direct gaps over 1.2 eV, it missed the refractive index measured below the gap by 3% on average."}, "notes": ["The onsets share the error of HSE06's gap. In our tests on 44 magnetic insulators of 3d metals, HSE06 missed the measured gap, mostly an edge of absorption, by 0.7 eV on average, and was usually too wide.", "The remaining notes are on the crystal's structure and ground state.", "Pr is calculated as trivalent, with its 4f electrons held in the core, so their moment and levels are left out. Its PAW file is pslibrary's, regenerated with an added f projector that was set by agreement with VASP.", "Pr's filled 4f level can really lie above the anions' bands, and narrow the gap greatly.", "In our tests on oxides, the gap in r²SCAN with a U missed measured ones by 0.5 eV on average, and was about as often too wide as too narrow.", "r²SCAN+U can choose the wrong magnetic order, or give one to a crystal that really has none."], "values": {"refractive_index_at_long_wavelengths": 2.25, "electronic_permittivity": 5.07, "refractive_index_at_589_nm": 2.35, "refractive_index_at_589_nm_by_polarisation": {"along a": 2.23, "along b": 2.4, "along c": 2.41}, "birefringence_at_long_wavelengths": 0.16, "birefringence_at_589_nm": 0.178, "abbe_number": 16, "onset_of_direct_absorption_at_1_per_μm_eV": 3.35, "onset_above_band_gap_eV": 0.23, "onset_of_direct_absorption_at_10_per_μm_eV": 3.72, "direct_absorption_at_589_nm_per_μm": 0, "efficiency_of_an_ideal_solar_cell_0.5_μm_thick_by_direct_absorption_percent": 2.2}, "structure": {"cell": {"a": 7.588, "b": 8.686, "c": 5.739}, "sites": [["Pr", "4g", 0.1427, 0.3273, 0], ["Mn", "4e", 0, 0, 0.2584], ["Mn", "4h", 0.0889, 0.6489, 0.5], ["O", "4f", 0, 0.5, 0.2796], ["O", "4g", 0.1549, 0.0505, 0], ["O", "4h", 0.1513, 0.0617, 0.5], ["O", "8i", 0.0961, 0.7944, 0.251]], "relaxed_in": "r²SCAN+U (U = 1.7 eV on Mn)", "starting_structure": "a measured one from the Crystallography Open Database"}, "ground_state": {"method": "r²SCAN+U", "program": "our DFT code", "energy_above_hull_meV_per_atom": 0, "magnetic_order_without_4f_moments": "antiferromagnetic"}, "notes_on_the_results": {"notes": ["Every transition is moved up by 1.28 eV, which makes the least direct gap 3.15 eV, as in HSE06. The band gap in HSE06 is 3.12 eV, and without phonons nothing is absorbed between the two.", "The transition across r²SCAN+U's least direct gap is weak: its Kane energy 2|p|²/m is 0.01 eV, as a mean over polarisations (0.00 along a, 0.00 along b and 0.04 along c). That is summed over the 2 transitions within about 0.03 eV of the lowest. The first transition at that point whose mean Kane energy is 1 eV or more lies 1.43 eV higher.", "Some polarisation reaches 1 per μm at 3.26 eV, and at 3.63 eV all of them do, a spread of 0.37 eV. By axis, it is first reached at 3.45 eV along a, 3.63 eV along b and 3.26 eV along c.", "Up to 10 eV, the mean ε₂, smoothed, has peaks of 5.7 at 5.3 eV, 6.3 at 5.9 eV and 4.2 at 8.8 eV.", "Sunlight (AM1.5G) offers 1.3 mA/cm² above the band gap of 3.12 eV, of which a film 500 nm thick on a mirror, with no reflection at its front, absorbs 0.8. With only the radiative loss of a perfect absorber with that gap, a film's efficiency would be 2.2%.", "In a magnet one shift for all transitions is crude, and those within an ion's own shell, which colour many such crystals, are missing. Its magnetic order, with its orbitals, has less symmetry than the given structure, and so adds to any difference between polarisations. Domains, or warmth, would average that part out. The 4f electrons of Pr are held in the core, so every transition from or to them is missing, and the real crystal can absorb light below these onsets."]}, "run_times": {"this_property": ["Our DFT code, HSE06 single point with band energies (64 atoms, 8 k-points, bands at 7 k-points, spin-polarised): 30 min on 32 vCPUs (AMD EPYC).", "Our DFT code, r²SCAN+U single point with independent-particle optics, 2 runs (64 atoms, 60 k-points, spin-polarised): 4.6 min (1 k-point for the optics, 206 empty bands) and 1.7 h (291 empty bands) on 16 vCPUs (AMD EPYC).", "Together these used 44 vCPU-hours."]}}